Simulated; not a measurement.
{"formula": "Sn2VF6", "space_group": "C2/m", "property": "refractive index and optical absorption", "method": {"name": "r²SCAN+U+rVV10 by independent particles, moved to HSE06's gap, without excitons, local fields, phonons or spin–orbit coupling", "program": "dft", "known_error": "We have no test on magnets, and in our tests on 54 other crystals with direct gaps over 1.2 eV, it missed the refractive index measured below the gap by 3% on average."}, "notes": ["In a magnet one shift for all transitions is crude, and those within an ion's own shell, which colour many such crystals, are missing. Local fields would lower the index and the absorption most for light polarised perpendicular to its layers. In our tests on four layered semiconductors, that index less the one within the layers was 0.2 to 0.6 too high, so a large birefringence may be half the real one, and a small one many times too small or of the wrong sign.", "HSE06 can hold up moments and open a false gap in a compound that is really a metal, as many with one d electron or a mixed valence are.", "The onsets share the error of HSE06's gap. In our tests on 44 magnetic insulators of 3d metals, HSE06 missed the measured gap, mostly an edge of absorption, by 0.7 eV on average, and was usually too wide.", "The remaining notes are on the crystal's structure and ground state.", "In our tests on five chlorides and bromides, the gap in r²SCAN with a U was up to 1.5 eV too narrow. We have tested no fluoride, whose gap may be several eV too narrow.", "r²SCAN+U+rVV10 can choose the wrong magnetic order, or give one to a crystal that really has none."], "caution": "The crystal's structure or ground state is in some doubt; see the notes after the results.", "values": {"refractive_index_at_long_wavelengths": 1.85, "electronic_permittivity": 3.44, "refractive_index_at_589_nm": 1.93, "refractive_index_at_589_nm_by_polarisation": {"at 24° from a": 1.87, "at 12° from c": 1.94, "along b": 1.96}, "birefringence_at_long_wavelengths": 0.083, "birefringence_at_589_nm": 0.088, "abbe_number": null, "onset_of_direct_absorption_at_1_per_μm_eV": 2.64, "onset_above_band_gap_eV": 0.37, "onset_of_direct_absorption_at_10_per_μm_eV": 5.41, "direct_absorption_at_589_nm_per_μm": 0, "efficiency_of_an_ideal_solar_cell_0.5_μm_thick_by_direct_absorption_percent": 9.1}, "structure": {"cell": {"a": 9.569, "b": 3.455, "c": 8.131, "beta": 102.05}, "sites": [["Sn", "4i", 0.2104, 0, 0.6936], ["V", "2a", 0, 0, 0], ["F", "4i", 0.1334, 0, 0.2354], ["F", "4i", 0.3514, 0, 0.5163], ["F", "4i", 0.3787, 0, 0.0309]], "relaxed_in": "r²SCAN+U+rVV10 (U = 1 eV on V)", "starting_structure": "a calculated one from the Alexandria database"}, "ground_state": {"method": "r²SCAN+U+rVV10", "program": "dft", "energy_above_hull_meV_per_atom": 105, "magnetic_order": "antiferromagnetic", "kind_of_order_is_decided_in_this_method": false}, "notes_on_the_results": {"notes": ["Every transition is moved up by 0.84 eV, which makes the least direct gap 2.36 eV, as in HSE06. The band gap in HSE06 is 2.27 eV, and without phonons nothing is absorbed between the two.", "The transition across r²SCAN+U+rVV10's least direct gap is forbidden or nearly so: its Kane energy 2|p|²/m is under 0.01 eV. No transition at that point up to 3.0 eV higher has a mean Kane energy of 1 eV.", "Some polarisation reaches 1 per μm at 2.52 eV, and at 2.83 eV all of them do, a spread of 0.31 eV. The first polarisation lies at 25° from a and the last at 11° from c, 89° apart.", "Up to 9 eV, the mean ε₂, smoothed by 0.1 eV, has peaks of 0.61 at 3.2 eV, 5.0 at 6.0 eV and 3.1 at 8.3 eV.", "The mean index rises by 0.0830 from 656 to 486 nm, for an Abbe number of 11.2, which doesn't count, since the crystal absorbs at or near those wavelengths.", "Sunlight (AM1.5G) offers 9.4 mA/cm² above the band gap of 2.27 eV, of which a film 500 nm thick on a mirror, with no reflection at its front, absorbs 5.1 by direct transitions. With only the radiative loss of a perfect absorber with that gap, a film's efficiency would be 9.1%.", "The remaining notes are on the crystal's structure and ground state.", "The magnetic order is undecided, since the lowest states are too close to rank with confidence.", "The gap depends on the order: in r²SCAN+U+rVV10 and on the same k-points, another state, with a net moment of 3.0 μB per formula unit, has a gap that is 0.12 eV narrower."]}, "run_times": {"this_property": ["HSE06 single point with band energies (18 atoms, 30 k-points, bands at 6 k-points, spin-polarised): 32 s on 16 vCPUs (AMD EPYC).", "r²SCAN+U+rVV10 single point with independent-particle optics (18 atoms, 200 k-points, 149 bands, k·p interpolation between the k-points, spin-polarised): 42 s on 16 vCPUs (AMD EPYC).", "r²SCAN+U+rVV10 single point with independent-particle optics (18 atoms, 200 k-points, 1 k-point for the optics, 37 empty bands, spin-polarised): 39 s on 16 vCPUs (AMD EPYC).", "Together these used 30 vCPU-minutes."]}}